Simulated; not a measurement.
{"material": "Pd₂B on 6H-SiC(000-1)", "family": "contacts to silicon carbide", "design": {"semiconductor": "6H-SiC", "face": "(000-1)", "contact": "Pd2B"}, "name": "Pd₂B on 6H-SiC(000-1)", "semiconductor": "6H-SiC", "semiconductor_face": "(000-1)", "contact": "Pd2B", "contact_structure": "relaxed from COD 1511294", "contact_space_group": "Pnnm", "spin": "none, so any magnetic order is left out", "terminating_element": null, "segregated_element": null, "method": "Periodic cells of alternating semiconductor and contact, each with two interfaces and its own orientation of the contact, which takes the strain. The learned potential PET-MAD chose each cell's endings and arrangement. Our DFT code then relaxed all but the semiconductor's middle in r²SCAN (PAW, 480 eV). A barrier joins r²SCAN's Fermi level to the bulk's HSE06 band edges through the electrostatic potential in that middle, with spin–orbit coupling in the valence edge. It is the named face's, and the interface energy is the mean of that face's and the opposite one's. The interface energy is against the bulk semiconductor and the strained contact, whose strain energy is the learned potential's, at the chemical potentials given, which are in the middle of any range that is left free, and against the pure element for any added atoms. That with no reservoir has each cell at the potentials that favour it least, of those that the two crystals allow. A relaxation has settled once its forces are under 0.12 eV/Å and the next step promises under 0.03 eV, or once they are under 0.35 eV/Å and two steps have gained under 0.03 eV.", "check_against_measurements": {"summary": "This method failed its comparison with measurements on such contacts. Against 8 published barriers of cleanly laid or reacted contacts on bare 6H-SiC, it was 0.39 eV off (root mean square), and 0.18 eV too high on average. Seven more, on oxygen-covered 3C-SiC, were 0.71 eV too low. Over all 15, the difference between two contacts was 0.51 eV off, which is worse than the 0.41 eV of predicting none, and had the right sign in only 12 of 23 pairs that differ by 0.2 eV or more. Most compounds, and interface energies, are unchecked. The calculated gaps are 0.11 to 0.14 eV under the measured ones in Hara's thesis (Kyoto University). So these values are this method's, and aren't known to be a real contact's.", "properties": {}}, "notes": ["on this polar face the barrier is rough, as the potential's slope in the semiconductor's middle is followed in a straight line to the face", "every interface is clean and at 0 K; the search lets the outer 3 to 4 Å of each crystal mix, which for a reactive metal can take up most or all of the contact, as that may be only 11 Å thick", "the search is short and can miss the lowest arrangement, and the barriers have no image lowering or band bending", "the k-mesh is shifted to leave out the zone's centre, so states at a band's very edge aren't sampled; a negative barrier means that the Fermi level lies in the band, and its size is rough", "VASP supplied the band edges' small steps from the k-mesh to the true extrema, and the spin–orbit shift", "the search could add or remove outer atoms, so the element that meets the contact needn't be the one that usually ends this face"], "electron_barrier_eV": 0.86, "hole_barrier_eV": 2.05, "hse06_band_gap_eV": 2.91, "interface_energy_J_per_m2": 1.23, "interface_energy_with_no_reservoir_J_per_m2": 1.82, "values_are": "means over the cells", "cells_without_a_result": 0, "barrier_standard_error_eV": 0.73, "barrier_standard_error_is": "from these cells' scatter", "chemical_potentials_against_the_elements_eV": {"Si": -0.36, "C": -0.36, "Pd": -0.21, "B": -0.43}, "cells": [{"contact_face": "(100)", "contact_strains_percent": [3.8, -2.2], "area_angstrom2": 32.8, "formula": "C32B12Pd28Si36", "electron_barrier_eV": 0.13, "hole_barrier_eV": 2.78, "interface_energy_J_per_m2": 1.12, "rough_electron_barrier_at_the_opposite_face_eV": 1.42, "k_mesh": [6, 6, 1], "largest_force_eV_per_angstrom": 0.123, "relaxation_settled": true, "thickest_mixed_layer_angstrom": 0.0, "contact_atoms": 40, "contact_atoms_over_3.6_angstrom_from_the_semiconductors": 30, "structure_from_the_learned_potential": {"lattice_angstrom": [[6.153, 0.0, 0.0], [3.077, 5.329, 0.0], [3.062, 1.766, 38.091]], "species": ["Pd", "Pd", "Pd", "Pd", "B", "B", "Pd", "Pd", "Pd", "Pd", "Si", "Si", "Si", "Si", "C", "C", "C", "C", "Si", "Si", "Si", "Si", "C", "C", "C", "C", "Si", "Si", "Si", "Si", "C", "C", "C", "C", "Si", "Si", "Si", "Si", "C", "C", "C", "C", "Si", "Si", "Si", "Si", "C", "C", "C", "C", "Si", "Si", "Si", "Si", "C", "C", "C", "C", "Si", "Si", "Si", "Si", "C", "C", "C", "C", "Si", "Si", "Si", "Si", "C", "C", "C", "C", "Si", "Si", "Si", "Si", "Pd", "Pd", "Pd", "Pd", "B", "B", "Pd", "Pd", "Pd", "Pd", "B", "B", "Pd", "Pd", "Pd", "Pd", "B", "B", "Pd", "Pd", "Pd", "Pd", "B", "B", "Pd", "Pd", "Pd", "Pd", "B", "B"], "cartesian_positions_angstrom": [[3.145, 0.043, -15.118], [1.606, 2.708, -15.118], [4.602, 2.66, -15.076], [3.063, 5.324, -15.076], [4.737, 0.962, -13.798], [3.199, 3.627, -13.798], [3.074, 1.779, -12.799], [7.69, 4.444, -12.799], [4.749, 4.53, -12.764], [6.287, 1.867, -12.764], [4.622, 4.446, -10.408], [6.161, 1.782, -10.408], [3.071, 1.774, -10.398], [7.686, 4.438, -10.398], [4.618, 0.891, -9.775], [3.08, 3.556, -9.775], [1.536, 0.889, -9.754], [6.151, 3.553, -9.754], [4.616, 0.89, -7.876], [3.078, 3.555, -7.876], [1.538, 0.89, -7.867], [6.153, 3.554, -7.867], [4.614, 2.666, -7.25], [3.076, 5.33, -7.25], [1.54, 2.667, -7.249], [6.155, 5.331, -7.249], [0.001, 0.001, -5.353], [1.54, 2.666, -5.353], [6.155, 5.33, -5.353], [4.616, 2.665, -5.354], [4.616, 0.889, -4.72], [6.154, 3.553, -4.721], [1.539, 0.889, -4.721], [3.078, 3.553, -4.72], [4.615, 0.888, -2.831], [6.153, 3.553, -2.831], [1.538, 0.888, -2.831], [3.077, 3.553, -2.831], [3.077, 1.776, -2.204], [4.615, 4.441, -2.204], [6.153, 1.776, -2.204], [7.692, 4.441, -2.204], [3.077, 1.776, -0.317], [4.615, 4.441, -0.317], [6.153, 1.776, -0.317], [7.692, 4.441, -0.317], [0.0, 0.0, 0.307], [1.538, 2.664, 0.307], [6.153, 5.329, 0.307], [4.615, 2.664, 0.307], [0.0, 0.0, 2.2], [1.538, 2.664, 2.2], [6.153, 5.329, 2.2], [4.615, 2.664, 2.2], [3.077, 1.776, 2.831], [4.615, 4.441, 2.831], [6.153, 1.776, 2.831], [7.692, 4.441, 2.831], [3.074, 1.773, 4.708], [4.616, 4.441, 4.711], [6.155, 1.774, 4.711], [7.691, 4.439, 4.708], [4.614, 0.887, 5.344], [6.154, 3.551, 5.354], [1.539, 0.886, 5.363], [3.077, 3.549, 5.344], [4.611, 0.881, 7.214], [3.07, 3.549, 7.213], [6.16, 3.554, 7.23], [1.539, 0.886, 7.248], [6.147, -0.006, 7.853], [4.614, 2.662, 7.858], [1.54, 2.664, 7.871], [3.08, -0.002, 7.871], [9.069, 5.23, 9.718], [4.578, 2.644, 9.717], [7.746, 2.78, 9.753], [6.282, 5.312, 9.754], [1.48, 0.849, 11.14], [6.092, 3.509, 11.267], [3.17, 3.528, 11.423], [4.649, 0.973, 11.419], [0.024, 0.008, 12.699], [4.634, 2.669, 12.821], [7.642, 4.412, 13.667], [3.002, 1.731, 13.7], [4.639, 4.476, 13.736], [6.201, 1.772, 13.736], [3.142, 0.031, 14.931], [1.6, 2.704, 14.929], [1.649, 0.949, 16.074], [6.26, 3.611, 16.056], [4.734, 0.952, 16.025], [3.193, 3.621, 16.025], [4.659, 2.69, 17.213], [0.048, 0.027, 17.216], [4.606, 4.432, 18.37], [6.143, 1.771, 18.37], [3.08, 1.779, 18.371], [7.692, 4.442, 18.367], [3.128, 0.03, 19.534], [1.589, 2.695, 19.534], [1.626, 0.938, 20.667], [6.241, 3.603, 20.668], [4.713, 0.944, 20.705], [3.175, 3.609, 20.705], [4.646, 2.684, 21.887], [0.031, 0.02, 21.887]]}, "structure_relaxed_in_r2scan": {"lattice_angstrom": [[6.153, 0.0, 0.0], [3.077, 5.329, 0.0], [2.965, 1.711, 38.052]], "species": ["Pd", "Pd", "Pd", "Pd", "B", "B", "Pd", "Pd", "Pd", "Pd", "Si", "Si", "Si", "Si", "C", "C", "C", "C", "Si", "Si", "Si", "Si", "C", "C", "C", "C", "Si", "Si", "Si", "Si", "C", "C", "C", "C", "Si", "Si", "Si", "Si", "C", "C", "C", "C", "Si", "Si", "Si", "Si", "C", "C", "C", "C", "Si", "Si", "Si", "Si", "C", "C", "C", "C", "Si", "Si", "Si", "Si", "C", "C", "C", "C", "Si", "Si", "Si", "Si", "C", "C", "C", "C", "Si", "Si", "Si", "Si", "Pd", "Pd", "Pd", "Pd", "B", "B", "Pd", "Pd", "Pd", "Pd", "B", "B", "Pd", "Pd", "Pd", "Pd", "B", "B", "Pd", "Pd", "Pd", "Pd", "B", "B", "Pd", "Pd", "Pd", "Pd", "B", "B"], "cartesian_positions_angstrom": [[3.211, 0.081, -15.15], [1.674, 2.746, -15.151], [4.682, 2.707, -15.022], [3.144, 5.372, -15.022], [4.75, 0.97, -13.816], [3.212, 3.634, -13.815], [3.098, 1.792, -12.795], [7.713, 4.456, -12.795], [4.801, 4.552, -12.736], [6.339, 1.889, -12.736], [4.622, 4.445, -10.4], [6.161, 1.781, -10.4], [3.067, 1.77, -10.418], [7.682, 4.434, -10.418], [4.616, 0.888, -9.774], [3.077, 3.553, -9.774], [1.535, 0.886, -9.743], [6.15, 3.551, -9.743], [4.617, 0.89, -7.879], [3.079, 3.554, -7.879], [1.536, 0.886, -7.862], [6.15, 3.551, -7.862], [4.613, 2.663, -7.237], [3.074, 5.328, -7.239], [1.54, 2.666, -7.244], [6.156, 5.33, -7.244], [-0.0, -0.0, -5.35], [1.539, 2.665, -5.354], [6.154, 5.329, -5.353], [4.614, 2.664, -5.349], [4.614, 0.887, -4.714], [6.155, 3.553, -4.715], [1.539, 0.889, -4.715], [3.075, 3.552, -4.714], [4.615, 0.888, -2.831], [6.153, 3.553, -2.831], [1.538, 0.888, -2.831], [3.077, 3.553, -2.831], [3.077, 1.776, -2.204], [4.615, 4.441, -2.204], [6.153, 1.776, -2.204], [7.692, 4.441, -2.204], [3.077, 1.776, -0.317], [4.615, 4.441, -0.317], [6.153, 1.776, -0.317], [7.692, 4.441, -0.317], [0.0, 0.0, 0.307], [1.538, 2.664, 0.307], [6.153, 5.329, 0.307], [4.615, 2.664, 0.307], [0.0, 0.0, 2.2], [1.538, 2.664, 2.2], [6.153, 5.329, 2.2], [4.615, 2.664, 2.2], [3.077, 1.776, 2.831], [4.615, 4.441, 2.831], [6.153, 1.776, 2.831], [7.692, 4.441, 2.831], [3.075, 1.776, 4.71], [4.614, 4.44, 4.712], [6.152, 1.777, 4.714], [7.69, 4.441, 4.71], [4.611, 0.887, 5.346], [6.153, 3.554, 5.351], [1.539, 0.888, 5.351], [3.074, 3.552, 5.345], [4.61, 0.887, 7.225], [3.07, 3.55, 7.224], [6.156, 3.554, 7.234], [1.538, 0.891, 7.235], [6.148, -0.001, 7.852], [4.613, 2.663, 7.854], [1.537, 2.665, 7.871], [3.076, 0.001, 7.877], [9.203, 5.331, 9.716], [4.619, 2.656, 9.717], [7.692, 2.675, 9.753], [6.166, 5.332, 9.76], [1.506, 0.869, 11.234], [6.122, 3.54, 11.242], [3.112, 3.563, 11.29], [4.634, 0.915, 11.312], [-0.04, -0.021, 12.722], [4.576, 2.645, 12.74], [7.611, 4.394, 13.665], [2.99, 1.73, 13.672], [4.612, 4.445, 13.679], [6.159, 1.778, 13.671], [3.087, 0.008, 14.906], [1.546, 2.671, 14.907], [1.58, 0.914, 16.036], [6.194, 3.578, 16.03], [4.668, 0.92, 16.005], [3.126, 3.584, 16.01], [4.62, 2.669, 17.181], [0.005, 0.004, 17.183], [4.553, 4.406, 18.353], [6.091, 1.743, 18.352], [3.04, 1.757, 18.336], [7.653, 4.421, 18.334], [3.073, -0.0, 19.479], [1.535, 2.665, 19.478], [1.584, 0.917, 20.626], [6.199, 3.58, 20.626], [4.64, 0.905, 20.69], [3.102, 3.57, 20.69], [4.609, 2.663, 21.824], [-0.006, -0.001, 21.824]]}}, {"contact_face": "(001)", "contact_strains_percent": [3.8, -2.0], "area_angstrom2": 49.2, "formula": "C48B16Pd40Si54", "electron_barrier_eV": 1.59, "hole_barrier_eV": 1.32, "interface_energy_J_per_m2": 1.34, "rough_electron_barrier_at_the_opposite_face_eV": 1.17, "k_mesh": [6, 4, 1], "largest_force_eV_per_angstrom": 0.109, "relaxation_settled": true, "thickest_mixed_layer_angstrom": 0.0, "contact_atoms": 56, "contact_atoms_over_3.6_angstrom_from_the_semiconductors": 37, "structure_from_the_learned_potential": {"lattice_angstrom": [[4.615, 2.664, 0.0], [-4.615, 7.993, 0.0], [1.234, -2.84, 37.285]], "species": ["Pd", "B", "Pd", "Pd", "Pd", "B", "Pd", "Pd", "Pd", "B", "B", "Pd", "Pd", "Si", "Pd", "Pd", "Pd", "Si", "Si", "Si", "Si", "Si", "Si", "C", "C", "C", "C", "C", "C", "Si", "Si", "Si", "Si", "Si", "Si", "C", "C", "C", "C", "C", "C", "Si", "Si", "Si", "Si", "Si", "Si", "C", "C", "C", "C", "C", "C", "Si", "Si", "Si", "Si", "Si", "Si", "C", "C", "C", "C", "C", "C", "Si", "Si", "Si", "Si", "Si", "Si", "C", "C", "C", "C", "C", "C", "Si", "Si", "Si", "Si", "Si", "Si", "C", "C", "C", "C", "C", "C", "Si", "Si", "Si", "Si", "Si", "Si", "C", "C", "C", "C", "C", "C", "Si", "Si", "Si", "Si", "Si", "Si", "C", "C", "C", "C", "C", "C", "Si", "Si", "Si", "Si", "Si", "Pd", "Pd", "Pd", "Pd", "Pd", "B", "Pd", "Pd", "Pd", "B", "B", "Pd", "B", "Pd", "Pd", "Pd", "B", "B", "Pd", "Pd", "Pd", "Pd", "B", "B", "Pd", "Pd", "Pd", "Pd", "B", "B", "Pd", "Pd", "Pd", "Pd", "B", "B", "Pd", "Pd", "Pd", "Pd"], "cartesian_positions_angstrom": [[-2.899, 8.491, -15.678], [0.579, 6.321, -15.685], [-0.824, 1.59, -15.587], [-3.095, 5.652, -15.599], [-0.458, 4.415, -15.552], [2.922, 2.268, -15.447], [-0.839, 7.148, -14.39], [1.864, 5.859, -14.093], [1.554, 2.877, -14.014], [-2.988, 7.205, -14.046], [-0.56, 2.896, -13.991], [-0.422, 9.791, -13.78], [-2.573, 5.731, -12.619], [0.31, 6.705, -12.49], [3.554, 4.238, -12.49], [-0.156, 4.353, -12.43], [-2.848, 8.552, -12.407], [-1.55, 9.742, -10.487], [1.491, 4.469, -10.459], [-3.051, 7.064, -10.452], [-0.008, 1.794, -10.399], [-1.528, 4.482, -10.398], [0.007, 7.106, -10.278], [3.046, 3.537, -9.847], [-3.088, 8.879, -9.799], [-0.008, 8.904, -9.791], [0.002, 3.547, -9.732], [1.571, 6.212, -9.736], [-1.538, 6.231, -9.693], [3.069, 3.551, -7.903], [-3.073, 8.882, -7.886], [-0.004, 8.894, -7.881], [0.004, 3.555, -7.852], [1.549, 6.211, -7.853], [-1.543, 6.219, -7.831], [-0.003, 0.01, -7.274], [1.545, 2.661, -7.263], [3.082, 5.317, -7.25], [-1.54, 8.006, -7.25], [1.528, 7.995, -7.243], [0.004, 5.328, -7.234], [-3.08, 5.33, -5.346], [-1.538, 8.0, -5.35], [-1.535, 2.66, -5.35], [0.003, 5.329, -5.342], [-0.0, 0.004, -5.36], [1.544, 2.664, -5.356], [-0.001, 8.887, -4.723], [1.536, 0.889, -4.726], [1.542, 6.217, -4.72], [-1.539, 6.22, -4.722], [3.078, 3.551, -4.723], [0.003, 3.549, -4.723], [0.0, 8.882, -2.831], [1.538, 0.888, -2.831], [1.538, 6.217, -2.831], [-1.538, 6.217, -2.831], [3.077, 3.553, -2.831], [0.0, 3.553, -2.831], [-1.538, 9.77, -2.204], [0.0, 1.776, -2.204], [0.0, 7.105, -2.204], [-3.077, 7.105, -2.204], [1.538, 4.441, -2.204], [-1.538, 4.441, -2.204], [-1.538, 9.77, -0.317], [0.0, 1.776, -0.317], [0.0, 7.105, -0.317], [-3.077, 7.105, -0.317], [1.538, 4.441, -0.317], [-1.538, 4.441, -0.317], [-3.077, 5.329, 0.307], [-1.538, 7.993, 0.307], [-1.538, 2.664, 0.307], [0.0, 5.329, 0.307], [0.0, 0.0, 0.307], [1.538, 2.664, 0.307], [-3.077, 5.329, 2.2], [-1.538, 7.993, 2.2], [-1.538, 2.664, 2.2], [0.0, 5.329, 2.2], [0.0, 0.0, 2.2], [1.538, 2.664, 2.2], [-1.538, 9.77, 2.831], [0.0, 1.776, 2.831], [0.0, 7.105, 2.831], [-3.077, 7.105, 2.831], [1.538, 4.441, 2.831], [-1.538, 4.441, 2.831], [-1.535, 9.772, 4.721], [-0.004, 1.774, 4.724], [0.005, 7.107, 4.717], [-3.082, 7.101, 4.701], [1.538, 4.438, 4.743], [-1.538, 4.435, 4.721], [-0.0, 8.882, 5.34], [1.539, 0.884, 5.309], [1.545, 6.216, 5.377], [-1.54, 6.216, 5.302], [3.08, 3.556, 5.39], [-0.008, 3.543, 5.378], [-1.553, 6.255, 7.171], [-3.046, 8.847, 7.181], [-0.022, 8.869, 7.246], [-0.012, 3.539, 7.284], [1.535, 6.231, 7.286], [3.093, 3.544, 7.311], [-1.536, 7.988, 7.815], [-0.031, 5.342, 7.809], [1.542, 2.623, 7.834], [-3.075, 5.365, 7.827], [-4.571, 7.973, 7.846], [3.057, 5.328, 7.983], [-0.421, 5.488, 9.621], [1.527, 2.19, 9.655], [-2.858, 5.689, 9.682], [-4.132, 8.014, 9.706], [3.022, 5.405, 9.943], [-1.549, 7.781, 10.124], [3.151, 3.117, 10.987], [0.356, 3.775, 11.015], [1.021, 6.625, 11.02], [0.437, 9.294, 11.928], [-0.633, 7.531, 12.212], [-1.498, 5.616, 12.249], [1.008, 1.425, 12.258], [2.848, 5.302, 12.571], [1.751, 3.424, 12.601], [-3.965, 7.96, 13.705], [0.772, 7.015, 13.843], [-1.7, 4.266, 13.867], [-1.822, 7.971, 13.851], [3.134, 2.763, 13.961], [0.471, 4.17, 13.995], [-0.508, 7.494, 15.444], [1.797, 3.453, 15.469], [-1.537, 5.588, 15.486], [0.776, 1.524, 15.336], [0.522, 9.396, 15.423], [2.771, 5.429, 15.455], [-3.947, 8.168, 16.96], [-1.691, 4.16, 17.009], [0.755, 6.914, 17.026], [3.116, 2.924, 16.989], [-1.794, 8.097, 17.008], [0.489, 4.039, 16.995], [-0.531, 7.525, 18.604], [1.805, 3.474, 18.529], [-1.522, 5.583, 18.561], [0.798, 1.555, 18.551], [0.513, 9.425, 18.57], [2.78, 5.421, 18.556], [-3.933, 8.172, 20.146], [-1.705, 4.166, 20.107], [0.73, 6.889, 20.175], [3.116, 2.949, 20.084], [-1.788, 8.112, 20.177], [0.476, 4.04, 20.045]]}, "structure_relaxed_in_r2scan": {"lattice_angstrom": [[4.615, 2.664, 0.0], [-4.615, 7.993, 0.0], [1.137, -2.802, 37.266]], "species": ["Pd", "B", "Pd", "Pd", "Pd", "B", "Pd", "Pd", "Pd", "B", "B", "Pd", "Pd", "Si", "Pd", "Pd", "Pd", "Si", "Si", "Si", "Si", "Si", "Si", "C", "C", "C", "C", "C", "C", "Si", "Si", "Si", "Si", "Si", "Si", "C", "C", "C", "C", "C", "C", "Si", "Si", "Si", "Si", "Si", "Si", "C", "C", "C", "C", "C", "C", "Si", "Si", "Si", "Si", "Si", "Si", "C", "C", "C", "C", "C", "C", "Si", "Si", "Si", "Si", "Si", "Si", "C", "C", "C", "C", "C", "C", "Si", "Si", "Si", "Si", "Si", "Si", "C", "C", "C", "C", "C", "C", "Si", "Si", "Si", "Si", "Si", "Si", "C", "C", "C", "C", "C", "C", "Si", "Si", "Si", "Si", "Si", "Si", "C", "C", "C", "C", "C", "C", "Si", "Si", "Si", "Si", "Si", "Pd", "Pd", "Pd", "Pd", "Pd", "B", "Pd", "Pd", "Pd", "B", "B", "Pd", "B", "Pd", "Pd", "Pd", "B", "B", "Pd", "Pd", "Pd", "Pd", "B", "B", "Pd", "Pd", "Pd", "Pd", "B", "B", "Pd", "Pd", "Pd", "Pd", "B", "B", "Pd", "Pd", "Pd", "Pd"], "cartesian_positions_angstrom": [[-2.749, 8.476, -15.68], [0.668, 6.347, -15.68], [-0.7, 1.599, -15.598], [-3.006, 5.642, -15.605], [-0.344, 4.434, -15.566], [3.008, 2.309, -15.476], [-0.744, 7.129, -14.342], [1.962, 5.864, -14.088], [1.643, 2.838, -13.996], [-2.903, 7.179, -14.059], [-0.455, 2.931, -14.02], [-0.336, 9.79, -13.833], [-2.534, 5.685, -12.61], [0.415, 6.619, -12.462], [3.704, 4.21, -12.584], [-0.088, 4.304, -12.414], [-2.77, 8.518, -12.436], [-1.555, 9.74, -10.486], [1.448, 4.464, -10.423], [-3.056, 7.054, -10.47], [-0.038, 1.807, -10.42], [-1.57, 4.488, -10.402], [-0.009, 7.097, -10.274], [3.02, 3.54, -9.858], [-3.109, 8.877, -9.822], [-0.016, 8.898, -9.798], [-0.043, 3.543, -9.717], [1.546, 6.211, -9.711], [-1.549, 6.233, -9.685], [3.053, 3.552, -7.908], [-3.085, 8.883, -7.9], [-0.014, 8.894, -7.889], [-0.021, 3.554, -7.847], [1.535, 6.211, -7.844], [-1.555, 6.223, -7.832], [-0.015, 0.011, -7.277], [1.529, 2.662, -7.262], [3.066, 5.315, -7.236], [-1.551, 8.009, -7.248], [1.517, 7.997, -7.236], [-0.012, 5.329, -7.223], [-3.09, 5.331, -5.346], [-1.547, 8.002, -5.353], [-1.545, 2.658, -5.346], [-0.008, 5.329, -5.34], [-0.008, 0.006, -5.364], [1.534, 2.664, -5.357], [-0.009, 8.889, -4.722], [1.529, 0.89, -4.725], [1.534, 6.218, -4.716], [-1.547, 6.222, -4.72], [3.07, 3.549, -4.722], [-0.005, 3.549, -4.72], [0.0, 8.882, -2.831], [1.538, 0.888, -2.831], [1.538, 6.217, -2.831], [-1.538, 6.217, -2.831], [3.077, 3.553, -2.831], [0.0, 3.553, -2.831], [-1.538, 9.77, -2.204], [0.0, 1.776, -2.204], [0.0, 7.105, -2.204], [-3.077, 7.105, -2.204], [1.538, 4.441, -2.204], [-1.538, 4.441, -2.204], [-1.538, 9.77, -0.317], [0.0, 1.776, -0.317], [0.0, 7.105, -0.317], [-3.077, 7.105, -0.317], [1.538, 4.441, -0.317], [-1.538, 4.441, -0.317], [-3.077, 5.329, 0.307], [-1.538, 7.993, 0.307], [-1.538, 2.664, 0.307], [0.0, 5.329, 0.307], [0.0, 0.0, 0.307], [1.538, 2.664, 0.307], [-3.077, 5.329, 2.2], [-1.538, 7.993, 2.2], [-1.538, 2.664, 2.2], [0.0, 5.329, 2.2], [0.0, 0.0, 2.2], [1.538, 2.664, 2.2], [-1.538, 9.77, 2.831], [0.0, 1.776, 2.831], [0.0, 7.105, 2.831], [-3.077, 7.105, 2.831], [1.538, 4.441, 2.831], [-1.538, 4.441, 2.831], [-1.536, 9.77, 4.721], [-0.005, 1.772, 4.724], [0.002, 7.103, 4.718], [-3.084, 7.098, 4.703], [1.537, 4.435, 4.742], [-1.542, 4.432, 4.722], [-0.004, 8.876, 5.339], [1.539, 0.879, 5.309], [1.54, 6.213, 5.372], [-1.544, 6.214, 5.306], [3.08, 3.552, 5.383], [-0.009, 3.541, 5.371], [-1.552, 6.242, 7.175], [-3.05, 8.846, 7.178], [-0.015, 8.867, 7.242], [-0.019, 3.536, 7.275], [1.528, 6.222, 7.28], [3.087, 3.54, 7.302], [-1.538, 7.982, 7.823], [-0.037, 5.336, 7.816], [1.537, 2.617, 7.833], [-3.077, 5.355, 7.832], [-4.571, 7.973, 7.84], [3.053, 5.322, 7.971], [-0.4, 5.464, 9.634], [1.528, 2.232, 9.652], [-2.857, 5.615, 9.692], [-4.2, 8.019, 9.697], [3.038, 5.416, 9.911], [-1.707, 7.759, 10.052], [3.138, 3.151, 11.003], [0.325, 3.737, 11.038], [1.065, 6.544, 11.051], [0.469, 9.27, 11.814], [-0.572, 7.513, 12.235], [-1.477, 5.639, 12.242], [1.059, 1.376, 12.19], [2.882, 5.291, 12.637], [1.758, 3.4, 12.631], [-3.946, 7.995, 13.702], [0.815, 7.057, 13.849], [-1.652, 4.284, 13.883], [-1.796, 7.993, 13.828], [3.172, 2.77, 13.975], [0.499, 4.229, 13.98], [-0.488, 7.536, 15.447], [1.814, 3.498, 15.469], [-1.492, 5.623, 15.482], [0.817, 1.562, 15.296], [0.551, 9.426, 15.42], [2.758, 5.474, 15.472], [-3.928, 8.218, 16.945], [-1.682, 4.209, 17.017], [0.776, 6.955, 17.021], [3.151, 2.995, 16.972], [-1.79, 8.137, 16.989], [0.487, 4.036, 16.981], [-0.522, 7.564, 18.586], [1.829, 3.521, 18.52], [-1.502, 5.636, 18.551], [0.839, 1.601, 18.539], [0.482, 9.469, 18.554], [2.789, 5.454, 18.554], [-3.951, 8.223, 20.118], [-1.675, 4.204, 20.088], [0.765, 6.98, 20.15], [3.117, 2.978, 20.087], [-1.8, 8.115, 20.165], [0.488, 4.096, 20.03]]}}], "notes_on_the_results": {"notes": ["the search could add or remove atoms at the chemical potentials given, as if from a reservoir, and the interface energy includes what that gained; had the two crystals been their only source, with pure elements left over, the same cells would give 1.82 J/m², or less if those elements reacted in turn"]}, "run_times": ["structure search with the learned potential PET-MAD, 2 runs (108 to 158 atoms): 572 to 757 s each on 16 vCPUs (AMD EPYC).", "r²SCAN relaxation in our DFT code, 2 runs (108 to 158 atoms): 286 to 529 s each on 16 vCPUs (AMD EPYC).", "r²SCAN single point in our DFT code (108 atoms): 412 s on 16 vCPUs (AMD EPYC).", "r²SCAN single point in our DFT code (158 atoms): 519 s on 16 vCPUs (Intel Xeon)."]}